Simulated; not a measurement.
{"formula": "Li8USe6", "space_group": "R-3", "property": "effective masses", "method": {"name": "r²SCAN without spin–orbit coupling or phonons, as the bare bands' conductivity masses, averaged over each edge's carriers at 300 K", "program": "The DFT code and BoltzTraP2 26.3.1"}, "notes": ["A carrier's mass is the harmonic mean over directions.", "The distance to the next band is the least at one k-point, among the states within 0.1 eV of the edge.", "The masses are averaged over magnetic domains.", "The moments are held in their order, which a real crystal may have lost at 300 K. Another order, even of nearly the same energy, can halve or double a heavy mass.", "Values are capped at 50 mₑ. A heavier mass is only rough, and the interpolation's noise can make it far too light.", "In reality an actinide's 5f bands are much changed by spin–orbit coupling and by correlation, which are left out, so the figures for any edge that is made of them are only a rough guide.", "The remaining notes are on the crystal's structure and ground state.", "A partly filled 5f shell has several states in r²SCAN, and a calculation can end in one that is up to 0.1 eV per atom above the lowest, with another gap and another ranking of the magnetic orders.", "The ground state's moments on uranium are the spins alone, without the orbital moments that spin–orbit coupling brings. The real moments on uranium, and their order, may be quite different, or they may vanish.", "r²SCAN puts the filled 5f levels of uranium too high and the empty ones too low, so the real gap may be much wider than r²SCAN's.", "With spin–orbit coupling a gap in r²SCAN is usually too narrow, so it needn't be nearer the real one than the gap without.", "r²SCAN can choose the wrong magnetic order, or give one to a crystal that really has none."], "caution": "Some of these results are doubtful; see the notes after them.", "values": {"electron_mass_mₑ": 14, "electron_masses_by_direction_mₑ": {"in the ab plane": 22, "along c": 7.7}, "electron_density_of_states_mass_mₑ": 11, "effective_density_of_conduction_states_at_300_K_per_cm3": 8.9e+20, "distance_to_the_next_conduction_band_of_its_spin_eV": 0.0, "hole_mass_mₑ": "over 50", "hole_masses_by_direction_mₑ": {"in the ab plane": "over 50", "along c": "over 50"}, "hole_density_of_states_mass_mₑ": 20, "effective_density_of_valence_states_at_300_K_per_cm3": 2.2e+21, "distance_to_the_next_valence_band_of_its_spin_eV": 0.03}, "structure": {"cell": {"a": 7.186, "c": 20.177}, "sites": [["Li", "6c", 0, 0, 0.3364], ["Li", "18f", 0.0071, 0.3486, 0.8769], ["U", "3a", 0, 0, 0], ["Se", "18f", 0.0047, 0.3271, 0.0809]], "relaxed_in": "r²SCAN", "starting_structure": "a calculated one from the Alexandria database"}, "ground_state": {"method": "r²SCAN", "program": "dft", "energy_above_hull_meV_per_atom": 9, "magnetic_order": "antiferromagnetic", "kind_of_order_is_decided_in_this_method": false}, "notes_on_the_results": {"notes": ["Holes: 75 mₑ in the ab plane and 88 along c, with a harmonic mean of 79. Their density-of-states mass, with all bands and valleys, is 19.5 mₑ. At the edge's own wavevector, the next band of its spin lies 0.16 eV lower. Among the states within 0.1 eV of the edge, that vertical distance falls to about 0.03 eV.", "HSE06 puts a band edge in another valley, so the masses may differ from these.", "The gap of these bands, 0.99 eV, is well under HSE06's, 2.71, so their edges may be other states than the real ones, or have other shapes.", "The magnetic cell is twice as large as the crystal's primitive cell. That folds the bands, so the next band can be the same one, brought from another wavevector.", "The remaining notes are on the crystal's structure and ground state.", "The magnetic order is undecided, since the states that were compared may fill their orbitals differently.", "In its magnetic order, a distortion strains the crystal by up to 0.2%, which is averaged out in the structure that is given.", "The ground state's band edges weren't searched for again with spin–orbit coupling, so its gap with that may be too wide."], "on_the_method": {"known_error": "We have no test on magnets or on bands as narrow as its electrons' and holes', whose masses depend strongly on the functional, and whose real carriers often hop as small polarons."}}, "run_times": {"this_property": ["r²SCAN single point with band energies, 5 runs (30 atoms, 200 k-points, spin-polarised): from 2.8 min (bands at 1 k-point) to 6.0 min (bands at 272 k-points) on 16 vCPUs (Intel Xeon), summing to 21 min.", "BoltzTraP2, band interpolation and Boltzmann transport (30 atoms, 8 bands, 278 irreducible k-points): 3 s on 4 vCPUs (Intel Xeon).", "Together these used 5.6 vCPU-hours."]}}